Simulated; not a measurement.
{"material": "AlN with Zn on 12.5% of the cation sites and Si on 12.5% of the cation sites, stress-free", "series": ["AlN with 6 X on cation sites and 6 Si on cation sites, in a cell of 48 formula units, stress-free: the element X changes", "AlN with 6 Zn on cation sites and 6 X on cation sites, in a cell of 48 formula units, stress-free: the element X changes", "AlN with n Zn on cation sites and n Si on cation sites, in a cell of 48 formula units, stress-free: the number n changes"], "method": "Plane-wave PAW DFT in our DFT code, with static nuclei, in a neutral periodic cell of 48 formula units, Al36Zn6Si6N48. Structures were searched with the learned potential PET-MAD, which also proposed the steps, and relaxed on r²SCAN+rVV10's forces at the k-point (¼, ¼, ¼). Values in r²SCAN, PBEsol and LDA are each relaxed again in that functional, on its own lattice, and HSE06's are single points on the r²SCAN+rVV10 structures. Energies, gaps and charges are taken on four k-points that include Γ, after a search for lower electronic states, which also tries spin in the main method, and in the others if the gap is narrow. A gap is between the last filled and the first empty level there, a defect's included. The smooth cutoff is centred at 570 eV, or 510 eV in HSE06. The cell's size and c/a are free, and it keeps its hexagonal shape. The cations are in one fixed quasi-random arrangement. Coordinations are Hoppe's effective ones, with their weighted bond lengths. The dopants' and vacancies' sites aren't searched again in the reversed state, so it can differ in energy. Uniform reversal is a climbing elastic band on which the columns of atoms along c are held in step. The atoms are otherwise free. A barrier is its top over the starting state. That top wasn't tested for a second unstable direction, so a lower way may lie beside it. The polarisation is half the charge that a reversal moves along c, by Berry phases. Those phases, and the images' and the reversed state's energies, are at (¼, ¼, ¼). The steepest slope is the field along c at which the band's own path would run downhill throughout. Nothing is relaxed in a field, so it only estimates the intrinsic coercive field. Real films switch by nuclei and moving walls, at lower fields. The free path holds no atoms, and its barrier depends on the cell's size. It was searched with PET-MAD, on which its way between the saddles rests. The other methods have only the saddle that is highest in the main one.", "known_errors": ["The checks against measurements give mean differences, for r²SCAN+rVV10 unless another method is named. Our marks were set beforehand. A value's is in brackets, and changes between compositions or stresses have to be within 50% of their size, with 80% going the right way.", "The polarisation, against the remanent one of AlScN, AlBN, AlYN, AlGdN, GaScN and ZnMgO films: 7% off on 15 values (mark 10%); the changes are 37% off; 6 of 6 go the right way. This met our marks.", "The steepest slope of a uniform reversal's energy against its polarisation, in stress-free cells, against alloy films' coercive fields: 4.0 times as large on 9 values (mark 50%). This missed our marks. In clamped AlScN it's 6 times. Films switch by nuclei and moving walls.", "That slope's relative changes, against those of coercive fields: the changes are 39% off; 12 of 14 go the right way. This met our marks.", "Barriers have no measured values. Other dopants weren't checked, nor the effects of vacancies.", "VASP's r²SCAN+rVV10 differs by 1% on 6 barriers (of 228 meV per formula unit on average).", "In undoped crystals, on 24 barriers (of 409 meV per formula unit on average), the differences from the RPA are 3% for r²SCAN+rVV10, 4% for r²SCAN, 8% for PBEsol, 4% for LDA and 2% for HSE06.", "The free path is searched twice, the second time harder, and the lower sound one is kept. ", "Our DFT code warns that the Berry phases' mesh is coarse, but 2×2×4 k-points changed 7 polarisations by 0.2% at most.", "Another quasi-random arrangement of the dopants changed 12 uniform barriers by 4% on average, and 19 meV per formula unit at most."], "starting_state": {"r²SCAN+rVV10": {"a_A": 3.1, "c_A": 4.994, "c_over_a": 1.611, "mean_u": 0.3801, "least_and_most_buckling_of_a_column_A": [0.49, 0.69], "volume_per_cation_site_A3": 20.78, "by_element": {"Al": {"coordination": 3.9, "bond_A": 1.882, "bader_charge_e": 2.5}, "Si": {"coordination": 3.9, "bond_A": 1.773, "bader_charge_e": 3.15}, "Zn": {"coordination": 3.9, "bond_A": 2.008, "bader_charge_e": 1.11}, "N": {"coordination": 3.8, "bond_A": 1.872, "bader_charge_e": -2.41}}}, "gap_eV": {"r²SCAN+rVV10": 3.22, "HSE06": 4.08}}, "uniform_reversal": {"by the layered hexagonal structure": {"motion": "Each buckled layer flattens, and buckles the other way.", "barrier_meV_per_formula_unit": {"r²SCAN+rVV10": 288.1, "r²SCAN": 298.1, "PBEsol": 249.7, "LDA": 250.6, "HSE06": 284.1}, "polarisation_uC_per_cm2": {"r²SCAN+rVV10": 137.3, "r²SCAN": 136.9, "PBEsol": 136.4, "LDA": 138.8}, "steepest_slope_as_a_field_there_and_back_MV_per_cm": {"r²SCAN+rVV10": [37.0, 36.8], "r²SCAN": [38.0, 37.7], "PBEsol": [32.5, 32.3], "LDA": [33.1, 32.8]}, "reversed_state's_energy_meV_per_formula_unit": {"r²SCAN+rVV10": -1.5, "r²SCAN": -1.4, "PBEsol": -1.2, "LDA": -1.3}, "r²SCAN+rVV10": {"anions'_mean_travel_against_the_cations_A": 1.198, "effective_charge_of_an_anion_over_that_travel_e": -2.97, "images": {"charge_switched_uC_per_cm2": [0.0, 7.6, 18.5, 35.0, 58.8, 92.3, 134.9, 180.2, 214.7, 239.1, 255.8, 266.8, 274.6], "energy_meV_per_formula_unit": [0.0, 20.2, 71.2, 146.4, 225.1, 278.2, 288.4, 278.8, 225.6, 145.7, 70.1, 18.9, -1.5], "largest_force_left_eV_per_A": 0.06}}, "top": {"r²SCAN+rVV10": {"a_A": 3.285, "c_A": 4.183, "c_over_a": 1.273, "mean_u": 0.4981, "least_and_most_buckling_of_a_column_A": [0.0, 0.02], "volume_per_cation_site_A3": 19.55, "by_element": {"Al": {"coordination": 4.5, "bond_A": 1.937, "bader_charge_e": 2.53}, "Si": {"coordination": 4.4, "bond_A": 1.832, "bader_charge_e": 3.16}, "Zn": {"coordination": 4.6, "bond_A": 2.052, "bader_charge_e": 1.16}, "N": {"coordination": 4.4, "bond_A": 1.928, "bader_charge_e": -2.43}}}, "gap_eV": {"r²SCAN+rVV10": 2.62, "HSE06": 3.49}}}}, "lowest_free_path_found": {"search": "PET-MAD relaxed 10 paths, towards 1 reversed state. The one that was kept, by its r²SCAN+rVV10 top, began as the route by the layered hexagonal structure, taken by single columns. It has 19 high summits in PET-MAD, of which r²SCAN+rVV10 refined 1.", "barrier_meV_per_formula_unit": {"r²SCAN+rVV10": 84.3, "r²SCAN": 80.4, "PBEsol": 81.2, "LDA": 85.1, "HSE06": 79.4}, "r²SCAN+rVV10": {"barrier_eV_per_cell": 4.05, "barrier_over_the_lowest_uniform_one": 0.29, "columns_at_the_top": {"under a fifth of the way": 14, "on their way": 1, "over four fifths of the way": 9}}, "top": {"r²SCAN+rVV10": {"a_A": 3.109, "c_A": 5.065, "c_over_a": 1.629, "mean_u": 0.4768, "least_and_most_buckling_of_a_column_A": [-0.69, 0.72], "volume_per_cation_site_A3": 21.2, "by_element": {"Al": {"coordination": 3.9, "bond_A": 1.879, "bader_charge_e": 2.5}, "Si": {"coordination": 3.9, "bond_A": 1.775, "bader_charge_e": 3.15}, "Zn": {"coordination": 3.8, "bond_A": 2.006, "bader_charge_e": 1.11}, "N": {"coordination": 3.7, "bond_A": 1.869, "bader_charge_e": -2.41}}}, "gap_eV": {"r²SCAN+rVV10": 2.95, "HSE06": 3.81}}}, "changes": {"from": "AlN, stress-free", "the barrier to uniform reversal by the layered hexagonal structure, in meV per formula unit": {"r²SCAN+rVV10": 61.9, "r²SCAN": 63.3, "PBEsol": 55.2, "LDA": 56.5, "HSE06": 60.5, "methods_agree_on_the_sign": "yes"}, "the barrier on the lowest free path found, in meV per formula unit": {"r²SCAN+rVV10": -10.7, "r²SCAN": -11.0, "PBEsol": -11.3, "LDA": -10.9, "HSE06": -12.6, "methods_agree_on_the_sign": "yes"}, "the polarisation that reverses by the layered hexagonal structure, in μC/cm²": {"r²SCAN+rVV10": 2.3, "r²SCAN": 2.2, "PBEsol": 2.6, "LDA": 2.8, "methods_agree_on_the_sign": "yes"}}, "r²SCAN+rVV10_structure_at_the_top_by_the_layered_hexagonal_structure": {"cell_A": [[9.856, 0.0, 0.0], [0.0, 11.381, 0.0], [0.0, 0.0, 8.365]], "fractional_positions": {"Al": "0.0013 0.9963 0.9737; 0.1688 0.2512 0.9671; 0.0017 0.1678 0.2198; 0.1661 0.4162 0.2157; 0.9996 0.9979 0.4682; 0.1679 0.2505 0.4722; 0.9996 0.1654 0.7211; 0.1623 0.4155 0.7224; 0.0007 0.5007 0.9681; 0.9985 0.6647 0.2243; 0.1707 0.9168 0.2257; 0.0004 0.5005 0.4721; 0.1656 0.7467 0.4771; 0.9964 0.6663 0.7174; 0.1662 0.9157 0.7171; 0.3355 0.1694 0.2224; 0.4974 0.4184 0.2194; 0.4967 0.2543 0.4821; 0.3315 0.4997 0.9528; 0.5008 0.7462 0.9670; 0.5001 0.9225 0.2160; 0.5024 0.7464 0.4731; 0.5027 0.9158 0.7262; 0.8334 0.2507 0.9685; 0.6633 0.1722 0.2231; 0.6657 0.9999 0.4686; 0.8332 0.2487 0.4732; 0.6666 0.1663 0.7204; 0.8360 0.4148 0.7195; 0.6682 0.4971 0.9620; 0.8337 0.7516 0.9708; 0.8302 0.9211 0.2168; 0.6662 0.4999 0.4786; 0.8324 0.7529 0.4706; 0.6716 0.6670 0.7212; 0.8325 0.9196 0.7247", "Si": "0.1638 0.7483 0.9672; 0.4993 0.2556 0.9631; 0.3325 0.6592 0.2187; 0.3314 0.5008 0.4821; 0.8347 0.4168 0.2214; 0.6681 0.6608 0.2198", "Zn": "0.3359 0.0010 0.9687; 0.3367 0.0015 0.4730; 0.3310 0.1591 0.7179; 0.5026 0.4188 0.7199; 0.3351 0.6726 0.7208; 0.6655 0.0046 0.9722", "N": "0.0003 0.0006 0.2195; 0.1622 0.2544 0.2184; 0.9984 0.1669 0.4667; 0.1730 0.4251 0.4653; 0.0006 0.0008 0.7203; 0.1554 0.2553 0.7190; 0.9992 0.1655 0.9723; 0.1653 0.4209 0.9693; 0.9908 0.4958 0.2204; 0.1743 0.7394 0.2143; 0.9982 0.6653 0.4656; 0.1557 0.9060 0.4663; 0.9974 0.5009 0.7181; 0.1571 0.7487 0.7290; 0.0062 0.6674 0.9757; 0.1541 0.8982 0.9758; 0.3315 0.0018 0.2167; 0.5037 0.2570 0.2139; 0.3341 0.1810 0.4556; 0.4907 0.4282 0.4555; 0.3335 0.9853 0.7231; 0.5067 0.2494 0.7300; 0.3425 0.1879 0.9838; 0.4998 0.4178 0.9820; 0.3290 0.5048 0.2217; 0.5009 0.7247 0.2186; 0.3314 0.6570 0.4495; 0.5103 0.9050 0.4577; 0.3240 0.4991 0.7094; 0.5118 0.7480 0.7200; 0.3232 0.6674 0.9882; 0.5063 0.9031 0.9816; 0.6695 0.0078 0.2321; 0.8338 0.2619 0.2190; 0.6652 0.1740 0.4697; 0.8339 0.4167 0.4603; 0.6675 0.0018 0.7063; 0.8344 0.2516 0.7209; 0.6597 0.1844 0.9720; 0.8356 0.4184 0.9785; 0.6789 0.5012 0.2204; 0.8236 0.7438 0.2183; 0.6698 0.6634 0.4564; 0.8349 0.9149 0.4674; 0.6797 0.5048 0.7183; 0.8333 0.7494 0.7210; 0.6693 0.6612 0.9826; 0.8401 0.9124 0.9718"}}, "run_times": ["one route's r²SCAN+rVV10 relaxations and elastic bands in our DFT code, with starts and steps from PET-MAD (96 atoms): 811 s on 8 vCPUs (AMD EPYC).", "a search for paths with PET-MAD, and its r²SCAN+rVV10 saddles in our DFT code, 2 runs (96 atoms): 3,251 to 6,364 s each on 16 vCPUs (AMD EPYC).", "r²SCAN+rVV10 single points in our DFT code, with a search for lower electronic states and Bader charges (96 atoms): 256 s on 16 vCPUs (AMD EPYC).", "the phases, bands and saddle relaxed again in r²SCAN, in our DFT code, with steps from PET-MAD (96 atoms): 324 s on 8 vCPUs (AMD EPYC).", "r²SCAN single points in our DFT code, with a search for lower electronic states (96 atoms): 48 s on 16 vCPUs (AMD EPYC).", "the phases, bands and saddle relaxed again in PBEsol, in our DFT code, with steps from PET-MAD (96 atoms): 429 s on 8 vCPUs (AMD EPYC).", "PBEsol single points in our DFT code, with a search for lower electronic states (96 atoms): 56 s on 16 vCPUs (AMD EPYC).", "the phases, bands and saddle relaxed again in LDA, in our DFT code, with steps from PET-MAD (96 atoms): 433 s on 8 vCPUs (AMD EPYC).", "LDA single points in our DFT code, with a search for lower electronic states (96 atoms): 36 s on 16 vCPUs (AMD EPYC).", "HSE06 single points in our DFT code, with a search for lower electronic states (96 atoms): 43 s on one H200.", "r²SCAN+rVV10 single points in our DFT code, with a search for lower electronic states and Berry phases (96 atoms): 92 s on 16 vCPUs (AMD EPYC).", "r²SCAN single points in our DFT code, with a search for lower electronic states and Berry phases (96 atoms): 76 s on 16 vCPUs (AMD EPYC).", "PBEsol single points in our DFT code, with a search for lower electronic states and Berry phases (96 atoms): 59 s on 16 vCPUs (AMD EPYC).", "LDA single points in our DFT code, with a search for lower electronic states and Berry phases (96 atoms): 50 s on 16 vCPUs (AMD EPYC)."]}